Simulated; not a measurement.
{"formula": "ZrCuAl", "space_group": "P-62m", "property": "optical response and colour of a metal", "method": {"name": "r²SCAN", "program": "dft", "known_error": "In our tests on 21 metals, its reflectance near 633 nm missed the measured one by 4 percentage points in the median, but by 19 to 28 in copper, TiN and AuAl₂, and in an earlier test by 38 in VN."}, "notes": ["The spectrum is that of independent particles, without local fields or spin–orbit coupling. The free electrons' damping isn't calculated, but taken as 0.1 eV. The transitions between bands are smeared by 0.1 eV, and their lifetimes, which would smooth peaks and dips, are left out.", "A reflectance is a flat surface's at normal incidence, and the colour is that of its mirror reflection in daylight. They and ε are means over polarisations. The film is free-standing and has that mean ε, and the sunlight is AM1.5G. The sphere is far smaller than the wavelength, and a value for a range is a mean over photon energy.", "r²SCAN puts the filled d bands of Cu too high, so any transitions from them begin too low, in a true metal by some tenths of an eV.", "The lowest plasmon is taken as the first energy at which ε₁ rises through zero with an ε₂ under 2, or under 5 if that zero is sharp. The strongest peak of energy loss can lie far higher. Over 8 eV ε₁ often grazes zero, so the plasmon can be many eV wide, and another zero could have counted. Its energy hasn't been tested against measurement."], "values": {"unscreened_plasma_energy_of_free_electrons_eV": 1.95, "polarisation_of_plasmon_and_onset": "none, as they are those of the mean ε", "lowest_plasmon_eV": 15.94, "interband_onset_eV": null, "reflectance_percent": {"450 nm": 54, "550 nm": 55, "633 nm": 55, "650 nm": 55}, "permittivity_at_633_nm": {"ε1": 2.2, "ε2": 24}, "interband_ε2": {"0.5 eV": 46, "0.75 eV": 48, "1 eV": 50, "1.25 eV": 37, "1.5 eV": 29, "2 eV": 23, "3 eV": 13, "5 eV": 12}, "colour_CIELAB": {"L*": 79, "a*": -1, "b*": 1, "C*": 1}, "sunlight_absorbed_by_an_opaque_piece_percent": 42, "daylight_through_a_10_nm_film_percent": 20, "width_of_hyperbolic_range_eV": 0.0, "absorption_of_a_small_sphere_in_water_um2_per_um3": {"400 to 700 nm": 15, "700 to 1350 nm": 4.4}, "mean_interband_ε2_from_800_to_2500_nm": 42}, "structure": {"cell": {"a": 6.579, "c": 3.962}, "sites": [["Zr", "3f", 0.4163, 0, 0], ["Cu", "1a", 0, 0, 0], ["Cu", "2d", "1/3", "2/3", 0.5], ["Al", "3g", 0.7541, 0, 0.5]], "relaxed_in": "r²SCAN", "starting_structure": "a calculated one from the Alexandria database"}, "ground_state": {"method": "r²SCAN", "program": "dft", "energy_above_hull_meV_per_atom": 0, "magnetic_order": "none"}, "notes_on_the_results": {"notes": ["The free electrons' plasma energy is 1.95 eV (1.9 across c and 2.0 along c). The mean ε₁ first rises through zero at 0.18 eV, but with an ε₂ of 136 that is too damped to count as a plasmon. The lowest zero that is sharp, or has little loss, is the plasmon at 15.94 eV.", "Up to 8 eV, the mean ε₂ of the transitions between bands has a local peak of 12 at 5.2 eV. It is already over 1 at 0.3 eV, the lowest energy that is looked at, so no onset is given. A clear window, in which it stays under 1 just above the plasmon, is looked for only where the plasmon lies under 5 eV.", "The absorption of a small sphere of it in water has no strong, clear peak between 0.5 and 5 eV, but rises to 39 μm² per μm³ by 5 eV. The sphere's plasmon needs ε₁ near −3.5 and a small ε₂.", "From 3.22 eV to 3.99 eV, ε₁ is negative for one polarisation and positive for another, and that is the widest of several such stretches. But to count as hyperbolic it has to be larger in size than ε₂ in both, and no such range is 0.05 eV wide. Within that stretch it comes nearest at 3.31 eV, where ε is −2.2 + 10i across c and 1.8 + 7.9i along c."]}, "run_times": {"this_property": ["r²SCAN single point with independent-particle optics (9 atoms, 539 k-points, 60 empty bands, k·p interpolation between the k-points): 28 min on 4 vCPUs (AMD EPYC)."]}}